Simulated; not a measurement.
{"material": "Ta(110) on TiAl-ended Ti₃AlN(111) (antiperovskite structure)", "family": "metal films on conducting carbides and nitrides", "design": {"metal": "Ta(110)", "substrate": "Ti3AlN(111):TiAl"}, "interface": "Ta(110) on TiAl-ended Ti₃AlN(111) (antiperovskite structure)", "metal_structure": "bcc", "model": "A clean film on a clean face, at 0 K. It is strained to a common cell with at least six of its atoms to a layer, and never to a smaller one or a multiple of that, even where the two lattices match, so it usually meets the face at many different sites. The work of adhesion is the work to part them, or twice the metal's surface energy if that is less. The contact angle follows from it by the Young–Dupré equation.", "method": "r²SCAN+rVV10 with PAW at 450 eV, in the DFT code. The learned potential PET-MAD searched for the face's reconstruction and the film's placing, and DFT relaxed the lowest that it found, with the ceramic's lower half held and the film's outer layers rigid. There is no dipole correction. Each material's crystal and surface energy, and an insulator's band edges, were calculated once beforehand, and aren't among this design's timed runs.", "check_against_measurements": {"summary": "The work of adhesion was compared with published wetting, mostly read at second hand (Samsonov 1980, Xiao 1996, Nicholas 1998, Frage 2002, and others). Nearly all is of liquid drops, whose works were divided by 0.78, the median ratio of the liquids' measured tensions to the calculated surface energies. Only six pairs on these crystals were scored, too few for a verdict. Changes between Ag, Cu, Co and Ni on TiN were 0.89 J/m² off, against 1.68 for predicting none. The one change of substrate was 2.7 J/m² off, against a single doubtful angle for Co on ZrN, so the least change is supported only for a change of metal. On TiN and TiC, Ag, Cu, Co and Sn came out 0.5 to 1.2 J/m² too high. Pairs that reacted in the laboratory or were disputed were left out, though some are allowed here, such as Co on TiC. The angle was not scored, and the height is unchecked. Those six are all on the rock salt structure. Two that were found later, Cu on Mo₂C and Ag on Ti₂SnC, were missed by 0.1 and 0.2 J/m². The second was calculated to wet fully, so its value is just twice silver's surface energy. The other structures are unchecked, as are films of Sb, Bi and compounds.", "properties": {"work of adhesion": {"bar": "missed, with an error in a change of 1.30 J/m² where at most 0.45 was allowed, on 4 independent changes where 8 were needed", "least_change_taken_as_resolved": "1.5 J/m²"}}}, "warnings": ["This face's ending names its highest atoms, or an ionic crystal's highest cation, which needn't make up its whole outer plane."], "work_of_adhesion_J_per_m2": 4.86, "work_to_part_J_per_m2": 4.86, "work_to_part_before_sides_relax_J_per_m2": 5.04, "work_to_part_by_PET_MAD_J_per_m2": 4.33, "given_back_as_sides_relax_J_per_m2": {"film": 0.09, "ceramic": 0.1}, "contact_angle_degrees": 46, "metal_surface_energy_J_per_m2": 2.86, "ceramic_surface_energy_mean_of_both_faces_J_per_m2": 2.46, "first_layer_above_highest_ceramic_atom_angstrom": 2.29, "first_layer_to_nearest_ceramic_atom": {"Ta–Ti": {"least_angstrom": 2.73, "mean_angstrom": 2.8, "film_atoms": 12, "film_atoms_near_the_least": 12, "near_means_within_angstrom": 0.35}, "Ta–Al": {"least_angstrom": 2.76, "mean_angstrom": 3.11, "film_atoms": 12, "film_atoms_near_the_least": 8, "near_means_within_angstrom": 0.35}, "Ta–N": {"least_angstrom": 3.66, "mean_angstrom": 4.18, "film_atoms": 12, "film_atoms_near_the_least": 3, "near_means_within_angstrom": 0.35}}, "in_the_top_angstrom_of_a_cell_of_the_bare_face": "1 Al and 3 Ti", "area_angstrom2": 87.5, "film_principal_strains": [0.017, -0.0658], "angle_as_laid_between_film_shortest_in_plane_bond_and_face_shortest_repeat_degrees": 0.0, "k_mesh": [5, 2, 1], "crystals": ["Ti₃AlN is indexed in Pm-3m, with a = 4.105 Å, as DFT relaxed it. It started from the Materials Project's entry mp-10675, which PET-MAD relaxed first."], "structure_relaxed_by_PET_MAD": {"cell_angstrom": [[5.805, 0.0, 0.0], [2.902, 15.082, 0.0], [0.0, 0.0, 28.607]], "elements": ["Ti", "Ti", "Ti", "Ti", "Ti", "Ti", "Ti", "Ti", "Ti", "Al", "Al", "Al", "N", "N", "N", "Ti", "Ti", "Ti", "Ti", "Ti", "Ti", "Ti", "Ti", "Ti", "Al", "Al", "Al", "N", "N", "N", "Ti", "Ti", "Ti", "Ti", "Ti", "Ti", "Ti", "Ti", "Ti", "Al", "Al", "Al", "N", "N", "N", "Ti", "Ti", "Ti", "Ti", "Ti", "Ti", "Ti", "Ti", "Ti", "Al", "Al", "Al", "N", "N", "N", "Ta", "Ta", "Ta", "Ta", "Ta", "Ta", "Ta", "Ta", "Ta", "Ta", "Ta", "Ta", "Ta", "Ta", "Ta", "Ta", "Ta", "Ta", "Ta", "Ta", "Ta", "Ta", "Ta", "Ta", "Ta", "Ta", "Ta", "Ta", "Ta", "Ta", "Ta", "Ta", "Ta", "Ta", "Ta", "Ta", "Ta", "Ta", "Ta", "Ta", "Ta", "Ta", "Ta", "Ta", "Ta", "Ta", "Ta", "Ta"], "positions_angstrom": [[3.142, 13.432, 13.574], [2.681, 3.327, 13.54], [5.79, 8.397, 13.542], [4.534, 10.973, 13.553], [4.345, 0.857, 13.407], [1.279, 5.816, 13.622], [7.423, 10.937, 13.622], [1.398, 0.837, 13.454], [4.202, 5.864, 13.529], [6.003, 13.478, 13.544], [5.611, 3.31, 13.517], [2.914, 8.381, 13.61], [2.99, 11.743, 12.371], [2.848, 1.698, 12.306], [5.749, 6.694, 12.386], [5.764, 15.082, 11.127], [5.775, 5.025, 11.171], [2.97, 10.034, 11.215], [7.304, 12.565, 11.18], [1.361, 2.494, 11.157], [4.376, 7.548, 11.144], [4.398, 12.566, 11.16], [4.284, 2.532, 11.117], [1.485, 7.511, 11.213], [5.786, -0.011, 11.127], [2.856, 5.03, 11.168], [5.865, 10.057, 11.183], [5.83, 13.394, 9.968], [5.778, 3.362, 9.96], [2.901, 8.382, 9.982], [5.805, 11.73, 8.767], [5.805, 1.676, 8.767], [2.902, 6.703, 8.767], [4.354, 14.244, 8.767], [4.354, 4.189, 8.767], [7.256, 9.216, 8.767], [7.256, 14.244, 8.767], [1.451, 4.189, 8.767], [4.354, 9.216, 8.767], [2.902, 11.73, 8.767], [2.902, 1.676, 8.767], [5.805, 6.703, 8.767], [5.803, 0.002, 7.55], [2.901, 5.029, 7.55], [5.803, 10.056, 7.55], [2.9, 13.444, 6.321], [2.9, 3.389, 6.321], [5.803, 8.417, 6.321], [4.38, 10.879, 6.323], [4.38, 0.824, 6.323], [1.477, 5.852, 6.323], [7.224, 10.878, 6.322], [1.419, 0.824, 6.322], [4.322, 5.851, 6.322], [5.803, 13.408, 6.433], [5.803, 3.354, 6.433], [2.901, 8.381, 6.433], [2.899, 11.734, 5.5], [2.899, 1.68, 5.5], [5.802, 6.707, 5.5], [5.773, 4.716, 15.927], [8.669, 4.755, 15.973], [7.665, 7.236, 15.964], [6.607, 9.711, 15.972], [10.59, 7.204, 15.914], [9.538, 9.702, 15.959], [8.585, 12.164, 16.023], [7.732, 14.716, 15.868], [11.468, 12.183, 15.959], [10.619, 14.732, 15.902], [9.706, 17.276, 15.882], [12.6, 17.29, 15.859], [4.787, 3.445, 18.327], [7.688, 3.427, 18.339], [6.716, 5.944, 18.369], [5.713, 8.453, 18.351], [9.623, 5.96, 18.356], [8.617, 8.462, 18.359], [7.633, 10.965, 18.377], [6.695, 13.486, 18.331], [10.541, 10.972, 18.382], [9.603, 13.499, 18.344], [8.659, 16.009, 18.313], [11.559, 16.003, 18.318], [5.73, 4.69, 20.777], [8.632, 4.69, 20.777], [7.665, 7.204, 20.777], [6.697, 9.718, 20.777], [10.567, 7.204, 20.777], [9.6, 9.718, 20.777], [8.632, 12.231, 20.777], [7.665, 14.745, 20.777], [11.535, 12.231, 20.777], [10.567, 14.745, 20.777], [9.6, 17.258, 20.777], [12.502, 17.258, 20.777], [4.762, 3.434, 23.107], [7.665, 3.434, 23.107], [6.697, 5.947, 23.107], [5.73, 8.461, 23.107], [9.6, 5.947, 23.107], [8.632, 8.461, 23.107], [7.665, 10.975, 23.107], [6.697, 13.488, 23.107], [10.567, 10.975, 23.107], [9.6, 13.488, 23.107], [8.632, 16.002, 23.107], [11.535, 16.002, 23.107]]}, "structure_relaxed_by_DFT": {"cell_angstrom": [[5.805, 0.0, 0.0], [2.902, 15.082, 0.0], [0.0, 0.0, 28.607]], "elements": ["Ti", "Ti", "Ti", "Ti", "Ti", "Ti", "Ti", "Ti", "Ti", "Al", "Al", "Al", "N", "N", "N", "Ti", "Ti", "Ti", "Ti", "Ti", "Ti", "Ti", "Ti", "Ti", "Al", "Al", "Al", "N", "N", "N", "Ti", "Ti", "Ti", "Ti", "Ti", "Ti", "Ti", "Ti", "Ti", "Al", "Al", "Al", "N", "N", "N", "Ti", "Ti", "Ti", "Ti", "Ti", "Ti", "Ti", "Ti", "Ti", "Al", "Al", "Al", "N", "N", "N", "Ta", "Ta", "Ta", "Ta", "Ta", "Ta", "Ta", "Ta", "Ta", "Ta", "Ta", "Ta", "Ta", "Ta", "Ta", "Ta", "Ta", "Ta", "Ta", "Ta", "Ta", "Ta", "Ta", "Ta", "Ta", "Ta", "Ta", "Ta", "Ta", "Ta", "Ta", "Ta", "Ta", "Ta", "Ta", "Ta", "Ta", "Ta", "Ta", "Ta", "Ta", "Ta", "Ta", "Ta", "Ta", "Ta", "Ta", "Ta"], "positions_angstrom": [[3.177, 13.451, 13.542], [2.65, 3.334, 13.527], [5.775, 8.419, 13.48], [4.558, 10.995, 13.536], [4.365, 0.876, 13.342], [1.271, 5.807, 13.589], [7.4, 10.955, 13.596], [1.416, 0.834, 13.461], [4.188, 5.882, 13.498], [6.021, 13.513, 13.533], [5.586, 3.322, 13.517], [2.884, 8.399, 13.599], [3.0, 11.756, 12.35], [2.844, 1.708, 12.278], [5.738, 6.698, 12.35], [5.756, 15.09, 11.094], [5.772, 5.02, 11.157], [2.983, 10.031, 11.207], [7.302, 12.566, 11.168], [1.333, 2.497, 11.156], [4.383, 7.551, 11.094], [4.412, 12.557, 11.128], [4.26, 2.559, 11.082], [1.499, 7.505, 11.198], [5.788, -0.009, 11.126], [2.851, 5.03, 11.169], [5.869, 10.058, 11.174], [5.839, 13.394, 9.958], [5.773, 3.364, 9.949], [2.893, 8.39, 9.97], [5.805, 11.73, 8.767], [5.805, 1.676, 8.767], [2.902, 6.703, 8.767], [4.354, 14.244, 8.767], [4.354, 4.189, 8.767], [7.256, 9.216, 8.767], [7.256, 14.244, 8.767], [1.451, 4.189, 8.767], [4.354, 9.216, 8.767], [2.902, 11.73, 8.767], [2.902, 1.676, 8.767], [5.805, 6.703, 8.767], [5.803, 0.002, 7.55], [2.901, 5.029, 7.55], [5.803, 10.056, 7.55], [2.9, 13.444, 6.321], [2.9, 3.389, 6.321], [5.803, 8.417, 6.321], [4.38, 10.879, 6.323], [4.38, 0.824, 6.323], [1.477, 5.852, 6.323], [7.224, 10.878, 6.322], [1.419, 0.824, 6.322], [4.322, 5.851, 6.322], [5.803, 13.408, 6.433], [5.803, 3.354, 6.433], [2.901, 8.381, 6.433], [2.899, 11.734, 5.5], [2.899, 1.68, 5.5], [5.802, 6.707, 5.5], [5.766, 4.72, 15.896], [8.663, 4.745, 15.932], [7.666, 7.215, 15.934], [6.626, 9.702, 15.894], [10.588, 7.204, 15.873], [9.566, 9.702, 15.925], [8.591, 12.159, 15.984], [7.77, 14.713, 15.779], [11.479, 12.164, 15.911], [10.659, 14.735, 15.867], [9.653, 17.261, 15.859], [12.556, 17.27, 15.8], [4.79, 3.422, 18.292], [7.689, 3.411, 18.316], [6.719, 5.929, 18.343], [5.728, 8.449, 18.301], [9.626, 5.933, 18.321], [8.633, 8.449, 18.322], [7.641, 10.97, 18.334], [6.692, 13.495, 18.295], [10.551, 10.977, 18.353], [9.597, 13.502, 18.321], [8.657, 16.003, 18.288], [11.55, 16.001, 18.294], [5.737, 4.687, 20.692], [8.639, 4.687, 20.692], [7.672, 7.201, 20.692], [6.704, 9.715, 20.692], [10.574, 7.201, 20.692], [9.607, 9.715, 20.692], [8.639, 12.228, 20.692], [7.672, 14.742, 20.692], [11.542, 12.228, 20.692], [10.574, 14.742, 20.692], [9.607, 17.255, 20.692], [12.509, 17.255, 20.692], [4.769, 3.431, 23.022], [7.672, 3.431, 23.022], [6.704, 5.944, 23.022], [5.737, 8.458, 23.022], [9.607, 5.944, 23.022], [8.639, 8.458, 23.022], [7.672, 10.972, 23.022], [6.704, 13.485, 23.022], [10.574, 10.972, 23.022], [9.607, 13.485, 23.022], [8.639, 15.999, 23.022], [11.542, 15.999, 23.022]]}, "run_times": ["search of a film's placings with PET-MAD (108 atoms): 58 s on 16 vCPUs (AMD EPYC).", "r²SCAN+rVV10 relaxation of a slab, 5 runs (48 to 108 atoms): 43 to 215 s each on 16 vCPUs (AMD EPYC, Intel Xeon)."]}